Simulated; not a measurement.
{"step": "Al(N(CH3)2)(Cp)* → Al(N(CH3)2)* + (Cp)*", "abbreviations": {"Cp": "cyclopentadienyl, C5H5"}, "face": "IrAl(110)", "about": "Part of a network of reactions for the thermal atomic layer deposition of IrAl on itself. The slab was cut from the crystal at rev-vdW-DF2's lattice (a = 3.006 Å), and is 6.5 Å thick, with its lowest 50% of atoms held and Al and Ir outermost. In rev-vdW-DF2 it had the lowest surface energy, by only 1 to 3%, of 8 endings of 5 low-index faces that aren't polar, each in its smallest cell, at chemical potentials midway between those of the film's equilibria with its two neighbouring solids. In rev-vdW-DF2's tests of this slab with Cl, CO and an adatom, a finer k-mesh than the energies' moved an energy of adsorption by up to 0.04 eV (2.2%), a wider cell (where the site was the same) by 0.02 eV (1.0%), and more held layers by 0.08 eV (4.1%), where the percentages are of those energies' mean size.", "method": "Plane-wave PAW DFT in our DFT code. rev-vdW-DF2 made the structures and vibrations, from starts that learned potentials proposed, and r²SCAN+rVV10, optB88-vdW and RPBE are single points on those structures. optB88-vdW is close kin to rev-vdW-DF2, so their agreement shows little, and RPBE has no dispersion, so it binds large fragments too weakly. A star marks what is adsorbed. Each fragment is alone in its cell on a clean face, where a film that grows is crowded and rough. Energies are electronic, with no zero-point energy unless they say so. The slab is Al32Ir32, with its lowest 32 atoms held, in a cell of 1.02 nm² by 25 Å, with a dipole correction. Its k-mesh is 2×2 shifted for structures and 3×3 for energies, which are extrapolated from a Gaussian smearing of 0.2 eV. Each energy had a search for lower electronic states. rev-vdW-DF2's also tested for a magnet, and the other methods have spin only where it found one. Wavenumbers are with the slab held still, so by the reduced mass the stretch of a bond to one of its atoms is too low, by up to about half where that atom is much the lighter. Reactants and products are each at their lowest found, and apart, from runs that aren't among those timed here. Atoms count as bonded within 1.22 times the sum of their covalent radii plus 0.1 Å, and hollows of different stacking aren't told apart.", "search": "The learned potential PET-MAD began 32 scans, and refined the lowest, which it also tried at 24 other places. Another learned potential climbed from 32 copies of the lowest tops. DFT tried 2 of the lowest paths, and a lower one may exist. Moves between sites and conformers are taken to be faster than the step. One calculator jumped between all these structures, which is the likely cause of any warning on its trajectory's energy.", "known_errors": ["Against 15 barriers of small molecules on Ru, Rh, Ir and NiAl, derived from measurements (three are those of functionals that match molecular beams, one of them RPBE), the mean absolute error was 0.41 eV (46% of the mean size) in rev-vdW-DF2, 0.50 (55%) in r²SCAN+rVV10, 0.35 (39%) in optB88-vdW and 0.16 (18%) in RPBE. On average rev-vdW-DF2 put the 7 from the gas 0.56 eV (77%) too low, the 5 splittings on the surface 0.29 eV (31%) too low and the 3 recombinations 0.28 eV (22%) too high. In rev-vdW-DF2, 29 differences between them of over 0.2 eV (0.87 on average) were 58% off, and 86% had the right sign. So rev-vdW-DF2 missed our pass mark (0.2 eV and 25%, with differences under 50% off and 85% right in sign). RPBE met it. Trends between faces are barely tested. No measured case had a halogen, a precursor or a large ligand, or was on Mo or a silicide.", "In all 26 whole reactions that were checked against tabulated enthalpies (of metal halides, carbonyls and RuO₄), all four methods put the way from the gaseous precursor to the film too far uphill, by a mean 1.6 to 1.9 eV a molecule (47% to 57% of the mean size). Their spread doesn't show this error, and how it's shared among the steps is unknown.", "A random 162 steps were searched again on PET-MAD alone, about three times as hard and from another seed. In rev-vdW-DF2 its top was over 0.1 eV lower (about 14% of a typical barrier) in 24, and that much higher in 11. Only 10 of the lower ones were converged saddles that lead to the products, and those were at most 0.5 eV lower.", "As a test of the program alone, VASP made r²SCAN+rVV10 single points on the same structures for 1099 steps of smaller fragments without spin. Its barriers differed from our DFT code's by a mean 0.004 eV (0.6% of their mean size), and by at most 0.03."], "outcome": "The top is a saddle that was converged on DFT's forces, with a negative curvature along its mode. DFT relaxations from its two sides gave the structures before and after it. Those could stop at 0.05 eV/Å, so either may be a shelf and no true minimum.", "top_above_the_reactants_eV": {"rev-vdW-DF2": 0.41, "r²SCAN+rVV10": 0.52, "optB88-vdW": 0.35, "RPBE": 0.28, "range": "0.24 eV, 62% of their mean size (0.17 eV without RPBE)"}, "reaction_energy_eV": {"rev-vdW-DF2": 0.06, "r²SCAN+rVV10": 0.18, "optB88-vdW": -0.01, "RPBE": -0.21, "range": "0.39 eV, 339% of their mean size (0.19 eV without RPBE)", "signs": "differ, but only by RPBE's"}, "rates": {"about": "By transition-state theory, at kT/h over the highest in free energy of the top and the two sides, with no tunnelling, diffusion or count of equivalent paths. Where two fragments meet, a constant is per site, and is to be multiplied by both coverages. The adsorbate's atoms vibrate harmonically on a rigid slab, with imaginary modes and those under 50 cm⁻¹ raised to that, which understates the entropy of what is loosely bound.", "°C": [200, 300, 400], "forward": {"rev-vdW-DF2_zero_point_change_to_the_top_eV": -0.02, "rev-vdW-DF2_prefactor_over_the_top_at_300_°C_per_s": "3.4e+13", "log10_rate_constant_per_s": {"rev-vdW-DF2": [9.3, 10.1, 10.7], "r²SCAN+rVV10": [8.2, 9.2, 9.9], "optB88-vdW": [10.0, 10.6, 11.1], "RPBE": [10.7, 11.2, 11.6], "range": [2.5, 2.0, 1.7], "range_without_RPBE": [1.8, 1.4, 1.2]}}, "backward": {"rev-vdW-DF2_zero_point_change_to_the_top_eV": -0.03, "rev-vdW-DF2_prefactor_over_the_top_at_300_°C_per_s": "2.8e+12", "log10_rate_constant_per_s": {"rev-vdW-DF2": [9.1, 9.7, 10.1], "r²SCAN+rVV10": [9.2, 9.8, 10.2], "optB88-vdW": [8.9, 9.6, 10.0], "RPBE": [7.5, 8.4, 9.0], "range": [1.7, 1.4, 1.2], "range_without_RPBE": [0.3, 0.2, 0.2]}}}, "in_rev-vdW-DF2": {"apart": {"Al(N(CH3)2)(Cp)*": "Al to 2 Al and 2 Ir; C to 1 Ir (×4); C to 1 Al", "Al(N(CH3)2)*": "Al to 2 Al and 2 Ir", "(Cp)*": "C to 1 Ir (×3); C to 1 Al"}, "along_the_path": {"before": {"eV_against_the_top_on_the_structures_mesh": -0.32, "parting_Al1–C13_Å": 2.23, "bonded": "Al to 2 Al and 2 Ir; C to 1 Ir (×4); C to 1 Al"}, "top": {"eV_against_the_top_on_the_structures_mesh": 0.0, "parting_Al1–C13_Å": 2.85, "bonded": "Al to 2 Al and 2 Ir; C to 1 Ir (×3); C to 1 Al"}, "after": {"eV_against_the_top_on_the_structures_mesh": -0.16, "parting_Al1–C13_Å": 3.15, "bonded": "Al to 2 Al and 2 Ir; C to 1 Ir (×2); C to 1 Al and 1 Ir"}}, "at_the_top": {"bonds_to_the_slab_Å": {"Al1–Ir(s)": [2.45, 2.46], "Al1–Al(s)": [2.79, 2.79], "C11–Ir(s)": [2.3], "C13–Al(s)": [2.46], "C17–Ir(s)": [2.25], "C19–Ir(s)": [2.25]}, "own_bonds_Å": {"Al1–N6": 1.79, "C2–N6": 1.45, "N6–C7": 1.45, "C11–C13": 1.47, "C13–C15": 1.41, "C15–C17": 1.45, "C11–C19": 1.45, "C17–C19": 1.5}, "bader_charge_e": 0.68, "bader_charges_e": {"Al1": 2.02, "C2": 0.35, "N6": -1.42, "C7": 0.35, "C11": -0.11, "C13": -0.31, "C15": -0.07, "C17": -0.13, "C19": -0.18}, "work_function_eV": {"clean": 5.22, "with_it": 4.22}, "d_band_centre_of_the_bonded_atoms_when_clean_eV": -1.69, "largest_move_of_a_slab_atom_Å": 0.16, "wavenumbers_cm-1": "166i 37 46 53 113 128 150 156 163 166 204 235 265 275 299 332 383 560 590 652 689 753 797 818 833 884 897 936 948 975 1006 1030 1039 1057 1076 1122 1161 1222 1249 1261 1286 1338 1375 1395 1419 1422 1429 1448 1467 2852 2859 2879 2891 2970 2975 3044 3051 3059 3090 3112", "structure_Å": "Al1 0.00 0.00 1.74; C2 -0.07 -1.46 4.20; H3 0.75 -2.14 4.52; H4 -0.60 -1.13 5.11; H5 -0.77 -2.04 3.59; N6 0.45 -0.33 3.44; C7 1.42 0.46 4.18; H8 2.29 -0.16 4.50; H9 0.98 0.90 5.10; H10 1.80 1.28 3.56; C11 -3.77 1.11 2.11; H12 -4.27 0.22 2.51; C13 -2.37 1.43 2.42; H14 -1.76 0.81 3.08; C15 -2.22 2.83 2.33; H16 -1.33 3.38 2.64; C17 -3.46 3.46 1.96; H18 -3.73 4.42 2.40; C19 -4.48 2.36 1.90; H20 -5.49 2.52 2.29; Al(s) -1.80 1.28 0.04; Al(s) 1.72 -1.21 -0.10; Ir(s) -0.94 -1.18 -0.19; Ir(s) 0.80 1.28 -0.19; Ir(s) -4.40 1.33 -0.10; Ir(s) -2.69 3.73 -0.14"}}, "doubts": ["Some of these results are doubtful; see the notes after them."], "notes_on_the_results": {"doubts": ["Al(N(CH3)2)(Cp)* has a ring that lies on the slab, and holds its Al by only one carbon, so it's well on the way to splitting."]}, "run_times": ["a search for a fragment's poses with the learned potential PET-MAD (84 atoms): 552 s on 16 vCPUs (AMD EPYC).", "a search for a step's saddles with the learned potential PET-MAD (84 atoms): 1,415 s on 16 vCPUs (Intel Xeon).", "rev-vdW-DF2 search for a saddle and its ends in our DFT code, with the learned potential PET-MAD choosing the steps, 2 runs (84 atoms): 275 to 366 s each on 16 vCPUs (AMD EPYC).", "rev-vdW-DF2 relaxation of a slab in our DFT code (64 atoms): 18 s on 16 vCPUs (AMD EPYC).", "rev-vdW-DF2 single point on a slab in our DFT code, with a search for lower electronic states, 3 runs (64 to 84 atoms): 13 to 208 s each on 16 vCPUs (AMD EPYC).", "r²SCAN+rVV10 single point on a slab in our DFT code, with a search for lower electronic states, 2 runs (64 to 84 atoms): 79 to 91 s each on 16 vCPUs (AMD EPYC).", "optB88-vdW single point on a slab in our DFT code, with a search for lower electronic states, 2 runs (64 to 84 atoms): 30 to 32 s each on 16 vCPUs (AMD EPYC).", "RPBE single point on a slab in our DFT code, with a search for lower electronic states, 2 runs (64 to 84 atoms): 19 to 67 s each on 16 vCPUs (AMD EPYC).", "searches for saddles and their ends with a learned potential, and not DFT (84 atoms): 23 s on one shared H100.", "rev-vdW-DF2 force constants of an adsorbate by finite differences in our DFT code, 4 runs (84 atoms): 302 to 454 s each on 16 vCPUs (AMD EPYC, Intel Xeon)."]}